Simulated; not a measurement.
{"formula": "Y3AuS", "space_group": "Pnma", "property": "plasma frequency and Fermi velocity", "method": {"name": "r²SCAN+rVV10", "program": "The DFT code and BoltzTraP2 26.3.1", "known_error": "In our tests on 28 metals, its plasma frequencies missed the measured ones by 13% in the median and were mostly too high, most of all in the magnets Fe and FeSn, at 1.7 and 2.6 times the measured."}, "notes": ["BoltzTraP2 interpolated the bands from 546 irreducible k-points. The sums over the Fermi surface are at 300 K, without spin–orbit coupling. The plasma frequency is Drude's, unscreened. All electrons are taken to have one mean free path λ, which isn't calculated. Correlations that make electrons heavier are left out."], "values": {"plasma_frequency_eV": 1.88, "rms_fermi_velocity_1e5_m_per_s": 2.84, "resistivity_times_mean_free_path_1e-16_ohm_m2": 41.7, "lowest_plasma_frequency_eV": 0.86, "highest_plasma_frequency_eV": 2.86, "resistivity_times_mean_free_path_along_best_axis_1e-16_ohm_m2": 18.5, "resistivity_times_mean_free_path_along_worst_axis_1e-16_ohm_m2": 160}, "structure": {"cell": {"a": 8.871, "b": 3.818, "c": 14.663}, "sites": [["Y", "4c", 0.0096, 0.25, 0.1094], ["Y", "4c", 0.1598, 0.25, 0.5502], ["Y", "4c", 0.3204, 0.25, 0.7889], ["Au", "4c", 0.4069, 0.25, 0.1958], ["S", "4c", 0.1819, 0.25, 0.9549]], "relaxed_in": "r²SCAN+rVV10", "starting_structure": "a calculated one from the Alexandria database"}, "ground_state": {"method": "r²SCAN+rVV10", "program": "dft", "energy_above_hull_meV_per_atom": 37, "magnetic_order": "none"}, "notes_on_the_results": {"notes": ["The plasma frequency is 2.86 eV along b, 1.28 along a and 0.86 along c, with a root mean square of 1.88. On their own k-mesh, these sums have 0.42 states per eV and atom at the Fermi level.", "The resistivity times λ is 18.5 × 10⁻¹⁶ Ω m² along b, 86.2 along a and 160 along c, with a harmonic mean of 41.7."]}, "run_times": {"this_property": ["r²SCAN+rVV10 single point with band energies, 7 runs (20 atoms, 96 k-points): from 11 s (bands at 40 k-points) to 81 s (bands at 546 k-points) on 16 vCPUs, summing to 4.4 min.", "BoltzTraP2, band interpolation and Boltzmann transport, 4 runs (20 atoms): from 4 s (12 bands, 40 irreducible k-points) to 6 s (13 bands, 546 irreducible k-points) on 4 vCPUs (AMD EPYC), summing to 18 s.", "Together these used 72 vCPU-minutes."]}}